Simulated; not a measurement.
{"formula": "RbPb2F5", "space_group": "Immm", "property": "refractive index and optical absorption", "method": {"name": "r²SCAN with spin–orbit coupling, by independent particles, with the shift that would give HSE06's gap without the coupling, and without excitons, local fields or phonons", "program": "dft", "known_error": "In our tests it missed 15 measured gaps of compounds of Tl, Pb or Bi by 0.4 eV on average, mostly too low, and eight refractive indices were 4% too high."}, "notes": ["Each transition is smeared by 0.1 eV, which limits how well an onset is placed.", "In our tests on five halides of Tl or Pb, HSE06's gap with the coupling was 0.4 to 1.0 eV narrower than the measured one.", "The remaining notes are on the crystal's structure and ground state.", "Without spin–orbit coupling, the gap in r²SCAN of a halide of Tl or Pb is typically about 10% too narrow.", "With spin–orbit coupling a gap in r²SCAN is usually too narrow, so it needn't be nearer the real one than the gap without."], "structure": {"cell": {"a": 3.695, "b": 6.33, "c": 12.771}, "sites": [["Rb", "2a", 0, 0, 0], ["Pb", "4j", 0.5, 0, 0.3207], ["F", "2d", 0.5, 0, 0.5], ["F", "8l", 0, 0.2579, 0.3514]], "relaxed_in": "r²SCAN", "starting_structure": "a calculated one from the Alexandria database"}, "values": {"refractive_index_at_long_wavelengths": 1.75, "electronic_permittivity": 3.07, "refractive_index_at_589_nm": 1.79, "refractive_index_at_589_nm_by_polarisation": {"along a": 1.8, "along b": 1.77, "along c": 1.79}, "birefringence_at_long_wavelengths": 0.026, "birefringence_at_589_nm": 0.031, "abbe_number": 28, "onset_of_direct_absorption_at_1_per_μm_eV": 4.98, "onset_above_band_gap_eV": 0.14, "onset_of_direct_absorption_at_10_per_μm_eV": 5.05, "direct_absorption_at_589_nm_per_μm": 0, "efficiency_of_an_ideal_solar_cell_0.5_μm_thick_by_direct_absorption_percent": 0.0}, "ground_state": {"method": "r²SCAN", "program": "dft", "energy_above_hull_meV_per_atom": 45, "magnetic_order": "none"}, "notes_on_the_results": {"notes": ["Every transition is moved up by 0.78 eV, which without the coupling would make the least direct gap 5.35 eV, as in HSE06. The coupling narrows r²SCAN's least direct gap by 0.38 eV, to 4.19 eV, which the shift makes 4.98 eV. It narrows r²SCAN's band gap by 0.30 eV, and the same change turns the 5.14 eV in HSE06 into 4.84 eV.", "The polarisations' onsets lie close together: their spread, from where one reaches 1 per μm to where all do, is 0.01 eV.", "Up to 12 eV, the mean ε₂, smoothed by 0.1 eV, has peaks of 3.7 at 5.5 eV, 4.3 at 7.4 eV, 2.4 at 9.5 eV and 1.8 at 10.5 eV.", "Without the coupling, by the same functional and shift, absorption would reach 1 per μm at 5.35 eV, which is 0.21 eV above its band gap of 5.14 eV; the spread between polarisations would be 0.09 eV; the index at 589 nm would be 1.76; the Abbe number would be 32.8; a film's efficiency would be 0.0%."]}, "run_times": {"this_property": ["r²SCAN single point, 2 runs (8 atoms): 3 s (60 k-points) and 5 s (240 k-points) on 4 vCPUs (AMD EPYC).", "HSE06 single point with band energies (8 atoms, 45 k-points, bands at 8 k-points): 20 s on 16 vCPUs (AMD EPYC).", "r²SCAN+SOC single point with band energies (8 atoms, 60 k-points, with a search for the band edges over many further k-points): 9 s on 16 vCPUs (Intel Xeon).", "r²SCAN+SOC single point with independent-particle optics (8 atoms, 135 k-points, 8,640-point k-mesh for the optics, 132 bands): 8.5 min on 16 vCPUs (Intel Xeon).", "r²SCAN single point with independent-particle optics (8 atoms, 135 k-points, 8,640-point k-mesh for the optics, 66 bands): 56 s on 16 vCPUs (Intel Xeon).", "r²SCAN single point with independent-particle optics (8 atoms, 135 k-points, 66 bands, k·p interpolation between the k-points): 17 s on 4 vCPUs (AMD EPYC).", "Together these used 2.7 vCPU-hours."]}}